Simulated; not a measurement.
{"molecule": "Rh(PMe3)", "what": "How (trimethylphosphine)rhodium ionises, takes up an electron and breaks into ions, in the gas", "formula": "C3H9PRh", "ligands": {"PMe3": "trimethylphosphine"}, "about": "Each species is calculated as one molecule in vacuum, in its lowest form found. Molecules are chosen to fill series, and some have never been made.", "series": ["The ions of M(PMe3), in the gas", "The ions of RhL (L neutral), in the gas", "Ions by the loss of PMe3 from M(PMe3), in the gas", "Ions by the loss of L from RhL (L neutral), in the gas"], "method": {"program": "PySCF 2.15.1, with density fitting. Our own code converges most of its orbitals, by direct minimisation, moves the atoms, and does some of its sums in a faster order.", "structures": "Relaxed in ωB97X-D3(BJ) and def2-TZVP (def2-SVP on C and H past 12 atoms), with core potentials beyond Kr, and with diffuse s and p functions for an anion. Differences of its forces gave the harmonic vibrations. Hirshfeld's charges and spins rest on spherical, spin-restricted Hartree–Fock atoms in their ground configurations, with fractional fillings.", "search": "A neutral's shapes, conformers and spins were searched with the learned potential OrbMol-v2, and then with DFT. Each ion was relaxed in its likely spins, first in def2-SVP, from the neutral's structure, from forms that the potential proposed and, with up to 8 atoms, from stretched and bent ones. It's the lowest form that any start reached, even if its bonds changed. Other isomers weren't searched for, and may lie lower.", "energies": "Differences of single points on those structures, with all electrons and scalar relativity (X2C), in x2c-TZVPPall with diffuse s, p and d functions (on H, x2c-TZVPall with a diffuse s). Each electronic state is the lowest found in ωB97X-D3(BJ), and the other methods start from it. Open shells are unrestricted, and so is a singlet where that was found to lower it. The main method is ωB97M-V, whose VV10 term is added after convergence, and B2GP-PLYP is a double hybrid. Each species has the spin that is lowest in ωB97M-V, unless all three other functionals put another lower. PBE0, and r²SCAN more so, tend to spread a hole or an extra electron too widely, which makes such ions too stable. An anion counts only if it holds its electron, in ωB97M-V and at its own structure, since the energy of one that doesn't depends on the basis.", "CCSD(T)": "On BHandHLYP's determinant of the same state, in x2c-QZVPPall with diffuse s to f functions (on H, x2c-TZVPPall with diffuse s and p). The empty orbitals are cut to the natural ones with fillings over about 10⁻⁴, and MP2 adds the rest. The valence is correlated, with the outer core of groups 1 to 12 and the filled d shell of groups 13 and 14. It isn't extrapolated to a complete basis.", "shared_terms": "Every method's value includes the same spin–orbit shift, from two-component X2C with Boettger's screening, in a split-valence basis, with 30% exact and 70% non-collinear Slater exchange, whose spin part is scaled where a transition metal's spin would otherwise change. In tests that scaling itself lowered a state by up to 0.14 eV (2% of an ionisation energy), and which states had it isn't recorded. The shift can also miss much of a degenerate level's lowering, which matters most in small radicals of heavy metals. Adiabatic values and thresholds are for 0 K, with the same unscaled zero-point energies. Vertical ones have none. An affinity is positive where the anion lies below the neutral.", "neutrals_whose_search_was_refined_in_PBE0-D3(BJ)_in_dft": ["PMe3"]}, "checks_against_measurements": ["On 24 measured vertical ionisation energies of transition metals' compounds (d⁰ and d¹⁰ halides and oxides, metallocenes and two carbonyls), ωB97M-V is off by a mean of 0.22 eV (2.3%), which passes the limit of 5% that was set beforehand, as do its trends. It had no case like this one, so this counts as unchecked.", "On 23 measured adiabatic ionisation energies of transition metals' compounds (small oxides, carbonyls, Cp compounds and three monofluorides), ωB97M-V is off by a mean of 0.22 eV (2.9%), which passes the limit of 5% that was set beforehand, as do its trends. It had no case like this one, so this counts as unchecked.", "On 36 measured adiabatic electron affinities of transition metals' compounds (mostly oxides and carbonyls, with only two halides), ωB97M-V is off by a mean of 0.20 eV (9.8%), which passes the limit of 12% that was set beforehand, as do its trends. It had no case like this one, so this counts as unchecked.", "On 14 measured vertical detachment energies (two thirds of them of metal halides' closed-shell anions), ωB97M-V is off by a mean of 0.13 eV (2.7%), but that is too few to judge. It gave no value for 1 more. Its mean signed error is -2.0%, and its largest is 0.22 eV. Its differences between related molecules are 17% off, and 5 of the 5 that are clearly not zero have the right sign. The other methods' mean errors are PBE0-D3(BJ) 11.1% on 14, r²SCAN-D4 15.0% on 14, B2GP-PLYP-D3(BJ) 5.4% on 14, CCSD(T) 1.2% on 14.", "On 16 measured thresholds of dissociative ionisation (of halomethanes, three hydrides and three carbonyls), ωB97M-V is off by a mean of 0.25 eV (2.1%), which passes the limit of 3% that was set beforehand, as do its trends. It had no case like this one, so this counts as unchecked.", "Vertical affinities and the other thresholds have no check of their own."], "check_of_the_search": "120 of these molecules, of up to 25 atoms, were drawn at random and calculated again from other starts, with twice the search. Of 63 main-group ones, 59 kept their ionisation energies and adiabatic affinity within 0.05 eV (about 0.5% of an ionisation energy), and in 1 a value changed by over 0.2 eV or only one search found the ion. Of 57 with a transition metal, 54 kept their ionisation energies and adiabatic affinity within 0.05 eV (about 0.5% of an ionisation energy), and in none a value changed by over 0.2 eV or only one search found the ion.", "check_in_a_second_code": "Psi4 1.11 repeated ωB97M-V's single points for 56 small molecules drawn at random, from its own first guess and with no search for the electronic state. Of 99 adiabatic ionisation energies and affinities, 88 agree within 0.02 eV (about 0.2% of an ionisation energy, or 1% of an affinity), and 9 differ by over 0.1 eV. In 8 of those Psi4's total energies are the higher, as they would be if it stopped in a higher state. The median difference is 0.3 meV. ", "doubts": ["One determinant may give only part of the spin–orbit lowering of the free Rh, so thresholds that produce it may be too high.", "One determinant may give only part of the spin–orbit lowering of the free Rh⁺, so thresholds that produce it may be too high.", "One determinant may give only part of the spin–orbit lowering of the free Rh⁻, so thresholds that produce it may be too high.", "Some of these results are doubtful; see the notes after them."], "ionisation": {"vertical_ionisation_energy": {"eV": {"ωB97M-V": 6.29, "PBE0-D3(BJ)": 6.18, "r²SCAN-D4": 6.23, "B2GP-PLYP-D3(BJ)": 6.45, "CCSD(T)": 6.42}, "agreement": "They agree on its sign, and span 0.27 eV (4% of ωB97M-V's).", "of_which_eV": {"spin–orbit": 0.01}}, "adiabatic_ionisation_energy": {"eV": {"ωB97M-V": 6.09, "PBE0-D3(BJ)": 6.0, "r²SCAN-D4": 6.07, "B2GP-PLYP-D3(BJ)": 6.28, "CCSD(T)": 6.26}, "agreement": "They agree on its sign, and span 0.28 eV (5% of ωB97M-V's).", "of_which_eV": {"zero-point": 0.01, "spin–orbit": 0.01}}, "the_ion's_relaxation_from_the_neutral's_structure_in_ωB97M-V_eV": -0.2, "the_orbital_that_is_emptied_in_ωB97M-V": {"percent_on": {"Rh 4d": 55, "Rh 5s": 30, "P 3p": 11}, "rms_radius_Å": 1.6, "without_that_electron_it_is_a": "triplet"}}, "attachment": {"adiabatic_electron_affinity": {"eV": {"ωB97M-V": -0.02, "PBE0-D3(BJ)": 0.22, "r²SCAN-D4": 0.47, "B2GP-PLYP-D3(BJ)": 0.62, "CCSD(T)": 0.58}, "agreement": "They leave its sign open, as one is within 0.05 eV of zero, and span 0.64 eV.", "of_which_eV": {"zero-point": 0.04, "spin–orbit": -0.08}}, "anion's_vertical_detachment_energy": {"eV": {"ωB97M-V": 0.12, "PBE0-D3(BJ)": 0.32, "r²SCAN-D4": 0.54, "B2GP-PLYP-D3(BJ)": 0.71, "CCSD(T)": 0.66}, "agreement": "They agree on its sign, and span 0.59 eV (492% of ωB97M-V's).", "of_which_eV": {"spin–orbit": -0.08}}, "the_extra_electron's_orbital_in_the_relaxed_anion_in_ωB97M-V": {"percent_on": {"Rh 4d": 98}, "rms_radius_Å": 1.1, "without_that_electron_it_is_a": "doublet"}, "notes": ["At the neutral's structure, Rh(PMe3)⁻ isn't bound in these calculations, so no vertical affinity is given.", "In ωB97M-V the anion lies above the neutral and a free electron, so it's at best metastable."]}, "breaking": {"a_threshold_is": "The least energy that an electron has to bring, for two parts at rest in their lowest forms. An ion can appear later than that, since no barrier or rate of breaking is calculated, and attachment happens only at the molecule's resonances, which aren't calculated either. A negative threshold means that the step gives out energy. To break a bond into neutrals or an ion pair, an electron usually has to excite the molecule first, which can take several eV more than the energy given. Only the breaks that are listed were calculated, and another, such as one within a ligand or the loss of H2 or HX, may need less.", "breaks": [{"parts": [{"species": "Rh", "name": "rhodium atom", "spins": {"Rh": "quartet", "Rh⁺": "triplet", "Rh⁻": "triplet"}, "in_ωB97M-V_eV": {"adiabatic ionisation energy": 7.11, "adiabatic electron affinity": 1.0}}, {"species": "PMe3", "name": "trimethylphosphine", "spins": {"PMe3": "singlet", "PMe3⁺": "doublet"}, "in_ωB97M-V_eV": {"adiabatic ionisation energy": 7.79}, "notes": ["No form of PMe3⁻ was found that holds its electron and lies less than 1 eV above PMe3, in ωB97X-D3(BJ) and without zero-point energy."]}], "thresholds": [{"bond dissociation energy at 0 K": "Rh(PMe3) → Rh + PMe3", "eV": {"ωB97M-V": 2.22, "PBE0-D3(BJ)": 2.16, "r²SCAN-D4": 2.28, "B2GP-PLYP-D3(BJ)": 2.43, "CCSD(T)": 2.26}, "agreement": "They agree on its sign, and span 0.27 eV (12% of ωB97M-V's).", "of_which_eV": {"zero-point": -0.05, "spin–orbit": 0.0}}, {"dissociative ionisation": "e⁻ + Rh(PMe3) → Rh⁺ + PMe3 + 2 e⁻", "eV": {"ωB97M-V": 9.33, "PBE0-D3(BJ)": 9.68, "r²SCAN-D4": 9.99, "B2GP-PLYP-D3(BJ)": 9.83, "CCSD(T)": 9.7}, "agreement": "They agree on its sign, and span 0.66 eV (7% of ωB97M-V's).", "of_which_eV": {"zero-point": -0.05, "spin–orbit": 0.0}, "dissociation_energy_of_Rh(PMe3)⁺_into_these_in_ωB97M-V_eV": 3.24}, {"dissociative ionisation": "e⁻ + Rh(PMe3) → Rh + PMe3⁺ + 2 e⁻", "eV": {"ωB97M-V": 10.01, "PBE0-D3(BJ)": 9.73, "r²SCAN-D4": 9.79, "B2GP-PLYP-D3(BJ)": 10.11, "CCSD(T)": 10.11}, "agreement": "They agree on its sign, and span 0.38 eV (4% of ωB97M-V's).", "of_which_eV": {"zero-point": -0.06, "spin–orbit": 0.0}, "dissociation_energy_of_Rh(PMe3)⁺_into_these_in_ωB97M-V_eV": 3.92}, {"dissociative attachment": "e⁻ + Rh(PMe3) → Rh⁻ + PMe3", "eV": {"ωB97M-V": 1.22, "PBE0-D3(BJ)": 1.24, "r²SCAN-D4": 1.27, "B2GP-PLYP-D3(BJ)": 1.46, "CCSD(T)": 1.13}, "agreement": "They agree on its sign, and span 0.33 eV (27% of ωB97M-V's).", "of_which_eV": {"zero-point": -0.05, "spin–orbit": -0.01}, "dissociation_energy_of_Rh(PMe3)⁻_into_these_in_ωB97M-V_eV": 1.2}, {"ion pair": "e⁻ + Rh(PMe3) → Rh⁻ + PMe3⁺ + e⁻", "eV": {"ωB97M-V": 9.01, "PBE0-D3(BJ)": 8.82, "r²SCAN-D4": 8.79, "B2GP-PLYP-D3(BJ)": 9.14, "CCSD(T)": 8.97}, "agreement": "They agree on its sign, and span 0.35 eV (4% of ωB97M-V's).", "of_which_eV": {"zero-point": -0.06, "spin–orbit": -0.01}}]}], "notes": ["In ωB97M-V the lowest dissociative ionisation here is e⁻ + Rh(PMe3) → Rh⁺ + PMe3 + 2 e⁻, at 9.33 eV. Another is lower in r²SCAN-D4."]}, "structures": [{"species": "Rh(PMe3)", "spin": "doublet", "⟨S²⟩_in_ωB97M-V": 0.75, "spins_relaxed": ["doublet", "quartet"], "starts_relaxed": {"by the learned potential": 38, "by DFT": 2}, "in_ωB97X-D3(BJ)": {"parts": [{"part": "Rh", "count": 1, "Hirshfeld_charge_e": -0.11, "Hirshfeld_spin": 1.01}, {"part": "PMe3", "count": 1, "distances_Å": {"Rh–P": 2.16}, "Hirshfeld_charge_e": 0.11, "Hirshfeld_spin": -0.01}], "zero_point_energy_eV": 3.138, "atoms_Å": "Rh 0.000 0.000 0.000; C -0.575 3.356 -0.231; P 0.624 2.002 -0.517; C 2.099 2.667 0.339; C 1.076 2.313 -2.263; H -0.843 3.383 0.835; H -0.161 4.333 -0.529; H -1.491 3.157 -0.806; H 2.958 2.010 0.143; H 2.336 3.689 0.001; H 1.917 2.675 1.423; H 1.382 3.360 -2.421; H 0.215 2.083 -2.908; H 1.902 1.645 -2.548"}}, {"species": "Rh(PMe3)⁺", "spin": "triplet", "⟨S²⟩_in_ωB97M-V": 2.0, "spins_relaxed": ["singlet", "triplet"], "electronic_energies_of_other_low_spins_over_this_one_eV": {"singlet": {"ωB97M-V": 0.16, "PBE0-D3(BJ)": 0.2, "r²SCAN-D4": 0.23, "B2GP-PLYP-D3(BJ)": 0.24, "note": "This is a mixture of spins (⟨S²⟩ is 0.75 in ωB97M-V), so the pure singlet's gap may differ much."}}, "starts_relaxed": {"by the learned potential": 24, "by DFT": 4}, "in_ωB97X-D3(BJ)": {"parts": [{"part": "Rh", "count": 1, "Hirshfeld_charge_e": 0.49, "Hirshfeld_spin": 1.89}, {"part": "PMe3", "count": 1, "distances_Å": {"Rh–P": 2.274}, "Hirshfeld_charge_e": 0.51, "Hirshfeld_spin": 0.1}], "zero_point_energy_eV": 3.144, "atoms_Å": "Rh 0.000 0.000 0.000; C -0.604 3.355 -0.204; P 0.662 2.108 -0.538; C 2.129 2.638 0.377; C 1.081 2.289 -2.287; H -0.861 3.353 0.865; H -0.232 4.353 -0.481; H -1.510 3.136 -0.787; H 2.968 1.960 0.167; H 2.410 3.659 0.077; H 1.924 2.626 1.457; H 1.399 3.323 -2.493; H 0.207 2.053 -2.910; H 1.900 1.604 -2.550"}}, {"species": "Rh(PMe3)⁻", "spin": "singlet", "spins_relaxed": ["singlet", "triplet"], "electronic_energies_of_other_low_spins_over_this_one_eV": {"triplet": {"ωB97M-V": 0.15, "PBE0-D3(BJ)": 0.2, "r²SCAN-D4": 0.33, "B2GP-PLYP-D3(BJ)": 0.65}}, "starts_relaxed": {"by the learned potential": 20, "by DFT": 6}, "in_ωB97X-D3(BJ)": {"parts": [{"part": "Rh", "count": 1, "Hirshfeld_charge_e": -0.67}, {"part": "PMe3", "count": 1, "distances_Å": {"Rh–P": 2.05}, "Hirshfeld_charge_e": -0.33}], "zero_point_energy_eV": 3.1, "atoms_Å": "Rh 0.000 0.000 0.000; C -0.565 3.327 -0.235; P 0.593 1.899 -0.495; C 2.081 2.647 0.327; C 1.067 2.293 -2.247; H -0.837 3.370 0.830; H -0.121 4.293 -0.543; H -1.485 3.144 -0.810; H 2.952 2.003 0.131; H 2.291 3.673 -0.031; H 1.912 2.662 1.414; H 1.366 3.350 -2.377; H 0.211 2.069 -2.902; H 1.898 1.635 -2.543"}}], "notes_on_the_results": {"doubts": ["ωB97M-V is 0.60 eV from CCSD(T) for the adiabatic electron affinity (and over 0.35 eV for the anion's vertical detachment energy and 1 threshold), so the main value is unsure.", "CCSD(T) is unsure, since its triples move it by 0.61 eV for e⁻ + Rh(PMe3) → Rh⁺ + PMe3 + 2 e⁻.", "The doublet of Rh lies too close to its quartet to be sure of its spin.", "Rh(PMe3)⁻ holds its electron so weakly that more diffuse functions might bind it markedly more."]}, "run_times": ["search over shapes, conformers and spins, with the learned potential OrbMol-v2 (14 atoms): 31 s on 4 vCPUs (AMD EPYC).", "ωB97X-D3(BJ) relaxations of a neutral species, with its vibrations, and its single points in four functionals and with spin–orbit coupling, and its ions at that structure, its Hartree–Fock orbitals and its dipole in small fields, in PySCF (14 atoms): 1,160 s on 8 vCPUs (Intel Xeon).", "CCSD(T) in a quadruple-zeta basis, in PySCF, 5 runs (14 atoms): 579 to 3,507 s each on 16 vCPUs (AMD EPYC, Intel Xeon).", "search over the ions' shapes, conformers and spins, with the learned potential OrbMol-v2, 2 runs (13 to 14 atoms): 29 to 34 s each on 4 vCPUs (AMD EPYC).", "ωB97X-D3(BJ) relaxations of a cation, with its vibrations, and its single points in four functionals and with spin–orbit coupling, in PySCF (14 atoms): 591 s on 8 vCPUs (AMD EPYC).", "ωB97X-D3(BJ) relaxations of an anion, with its vibrations, and its single points in four functionals and with spin–orbit coupling, in PySCF (14 atoms): 1,041 s on 8 vCPUs (AMD EPYC).", "ωB97X-D3(BJ) relaxations of a neutral species, with its vibrations, and its single points in four functionals and with spin–orbit coupling, and its ions at that structure, its Hartree–Fock orbitals and its dipole in small fields, in PySCF, 2 runs (1 to 13 atoms): 111 to 248 s each on 4 vCPUs (AMD EPYC).", "CCSD(T) in a quadruple-zeta basis, in PySCF, 3 runs (1 atoms): 29 to 63 s each on 4 vCPUs (AMD EPYC).", "ωB97X-D3(BJ) relaxations of a cation, with its vibrations, and its single points in four functionals and with spin–orbit coupling, in PySCF, 2 runs (1 to 13 atoms): 38 to 298 s each on 4 vCPUs (AMD EPYC).", "ωB97X-D3(BJ) relaxations of an anion, with its vibrations, and its single points in four functionals and with spin–orbit coupling, in PySCF (1 atoms): 69 s on 4 vCPUs (AMD EPYC).", "CCSD(T) in a quadruple-zeta basis, in PySCF, 2 runs (13 atoms): 243 to 280 s each on 8 vCPUs (AMD EPYC).", "ωB97X-D3(BJ) relaxations of an anion, in PySCF (13 atoms): 48 s on 4 vCPUs (AMD EPYC)."]}